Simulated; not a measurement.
{"material": "amorphous In₆₁Zn₃₀Sn₉ oxide", "family": "amorphous oxide semiconductors", "design": {"base": "In", "second": "Sn", "second_percent": 9, "third": "Zn", "third_percent": 30, "fourth": null, "fourth_percent": 0}, "nominal_atomic_percent": {"In": 25.47, "O": 58.25, "Sn": 3.76, "Zn": 12.53}, "method": "One cell of this glass, which learned potentials quenched from the melt and DFT then relaxed. One cell's values scatter about the glass's. Springs kept the hot anions from pairing. So fast a quench leaves more disorder than a real glass has, and the composition may really crystallise or unmix. VASP then calculated the cells in r²SCAN+rVV10 at one k-point, without spin. A cell counts as relaxed if no force is over 0.15 eV/Å. A learned potential proposes how the ions follow a strain or a field, and directions in which it slides are pinned. That can leave one cell's modulus a fifth too high. The moduli are Voigt's averages, an upper bound. Neighbours are counted within 1.32 times the cation's usual distance to its three nearest anions, and their means are over the cations. The mean bond length averages each kind of bond's median. The formation energy is from the elements' crystals and molecules, whose runs had their own cutoff and k-meshes, with no correction. The electrons' responses are plain r²SCAN's. ε∞ is from our DFT code, by perturbation theory on a 3×3×3 mesh, with the cells as VASP had relaxed them. The ions' part of κ is VASP's, with Born charges from a finite field at one k-point. The spectrum is VASP's, of independent electrons on a 3×3×3 mesh, with the empty bands raised by HSE06's shift. Tauc's line is fitted where α is 30,000 to 200,000 per cm, and no gap is given where it ends well below the cells' lowest transitions. The index is at 633 nm, from our DFT code's ε∞, with that spectrum's dispersion.", "check_against_measurements": {"summary": "Against measurements on dense films and bulk glasses of oxides and oxynitrides, this method's mean error, and its root-mean-square error in a change, were: density 1% low and 5% (45 cases); Young's modulus 18% low and 21% (29 cases); index 1% high and 3% (34 cases); dielectric constant κ 3% low and 37% (76 cases); Tauc gap 13% low and 23% (31 cases, and 1 with no value). Over amorphous materials of all sorts, they were 1% high and 2% for 50 bond lengths, and 1% high and 13% for 53 coordination numbers. No formation energy or thermal conductivity was compared. Those cases had ε∞ from VASP's finite field at one k-point, so the index and κ with our DFT code's ε∞ haven't been compared with measurements.", "properties": {"density": {"bar": "met", "least_change_taken_as_resolved": "12%"}, "Young's modulus": {"bar": "missed, with an error in a change of 21% (23% among films), against a bar of 11% and 64% for predicting no change", "least_change_taken_as_resolved": "26%"}, "refractive index": {"bar": "missed, with an error in a change of 4.1% among films, against a bar of 3.5% and 19% for predicting no change", "least_change_taken_as_resolved": "7%"}, "dielectric constant κ": {"bar": "missed, with an error in a change of 37% (45% among films), against a bar of 15% and 90% for predicting no change", "least_change_taken_as_resolved": "57%"}, "mean bond length": {"bar": "missed, with an error in a change of 2.7% among films, against a bar of 2% and 22% for predicting no change", "least_change_taken_as_resolved": "4%"}, "mean coordination number": {"bar": "missed, with an error in a change of 13% (15% among films), against a bar of 10% and 69% for predicting no change", "least_change_taken_as_resolved": "17%"}}}, "atoms_in_the_cell": {"In": 26, "O": 58, "Sn": 3, "Zn": 13}, "density_g_per_cm3": 6.386, "youngs_modulus_gpa": 78.239, "mean_coordination": 4.952, "mean_bond_length_angstrom": 2.095, "formation_energy_ev_per_atom": -1.675, "static_dielectric_constant": 13.84, "refractive_index": 2.213, "bulk_modulus_gpa": 89.208, "shear_modulus_gpa": 28.895, "electronic_dielectric_constant": 4.489, "hse06_gap_between_levels_at_gamma_ev": 1.935, "failures": [], "structure_from_the_learned_potential": {"cubic_cell_side_angstrom": 11.029, "positions_angstrom": {"In": [[4.522, 2.488, 7.757], [6.93, 3.488, 5.576], [1.109, 3.588, 6.5], [0.196, 9.52, 9.547], [3.584, 10.062, 3.783], [7.469, 5.804, 2.92], [9.655, 4.569, 0.425], [0.529, 10.072, 1.67], [1.614, 7.146, 3.138], [9.889, 5.954, 5.148], [1.644, 1.632, 9.162], [3.993, 2.27, 4.273], [6.967, 7.761, 6.096], [4.912, 9.986, 8.26], [9.054, 4.612, 8.231], [0.972, 1.043, 3.981], [10.466, 0.253, 6.943], [9.158, 8.154, 1.062], [6.27, 9.242, 2.306], [3.743, 5.361, 8.519], [9.476, 9.054, 4.316], [7.716, 9.984, 9.177], [7.011, 6.839, 9.359], [6.845, 2.456, 2.42], [4.462, 5.741, 1.89], [6.711, 0.2, 5.473]], "O": [[2.242, 2.548, 2.753], [3.657, 8.927, 9.599], [5.992, 7.12, 2.213], [5.85, 2.653, 9.548], [2.158, 6.039, 9.687], [1.679, 9.455, 0.045], [0.232, 2.053, 7.562], [2.754, 0.684, 5.079], [10.676, 7.576, 9.185], [9.544, 9.872, 8.164], [10.461, 7.886, 5.771], [5.416, 1.856, 5.878], [0.098, 1.468, 10.667], [7.763, 8.377, 10.549], [8.288, 0.934, 9.848], [5.176, 4.415, 7.085], [10.592, 4.466, 9.614], [1.148, 10.648, 8.089], [7.703, 1.832, 4.287], [8.229, 6.523, 7.511], [2.62, 3.432, 8.333], [7.89, 4.955, 10.012], [5.215, 5.941, 9.855], [6.67, 0.234, 7.693], [6.394, 4.383, 1.623], [7.947, 9.598, 5.691], [3.803, 4.226, 0.55], [4.319, 9.548, 1.689], [6.466, 8.501, 8.092], [9.046, 6.173, 1.564], [0.124, 2.864, 4.608], [9.955, 10.013, 0.211], [5.482, 4.144, 4.238], [7.357, 0.732, 1.293], [2.596, 6.772, 1.281], [3.21, 5.578, 3.581], [4.011, 9.594, 6.47], [8.167, 3.085, 7.172], [2.9, 3.585, 5.473], [5.608, 10.178, 4.058], [8.487, 4.45, 4.335], [5.528, 10.614, 10.255], [10.574, 10.847, 4.965], [10.596, 0.898, 2.227], [2.503, 8.451, 4.413], [8.94, 2.896, 1.551], [0.596, 4.16, 1.273], [3.549, 0.759, 8.269], [10.862, 8.363, 2.587], [2.89, 1.187, 10.985], [2.895, 6.15, 6.751], [8.186, 7.096, 4.454], [2.084, 10.884, 2.623], [10.773, 5.117, 6.944], [0.431, 5.667, 3.893], [5.191, 6.975, 5.459], [4.905, 1.7, 2.502], [8.282, 9.306, 2.544]], "Sn": [[4.156, 5.236, 5.369], [9.306, 1.024, 0.599], [3.63, 10.346, 0.02]], "Zn": [[1.999, 5.001, 0.314], [9.745, 7.928, 7.512], [1.343, 4.151, 3.309], [7.386, 1.925, 8.423], [2.672, 7.663, 10.609], [0.522, 5.928, 8.723], [0.951, 2.211, 1.208], [9.429, 2.768, 3.751], [3.407, 7.873, 6.032], [2.599, 10.849, 6.797], [6.037, 4.309, 10.655], [6.332, 1.211, 10.755], [3.669, 2.464, 1.252]]}}, "structure_relaxed_by_dft": {"cubic_cell_side_angstrom": 11.0, "positions_angstrom": {"In": [[4.498, 2.481, 7.714], [6.912, 3.486, 5.564], [1.106, 3.59, 6.471], [0.198, 9.499, 9.526], [3.595, 10.027, 3.793], [7.439, 5.795, 2.916], [9.629, 4.539, 0.421], [0.535, 10.026, 1.683], [1.611, 7.12, 3.149], [9.85, 5.944, 5.151], [1.621, 1.64, 9.127], [3.978, 2.276, 4.25], [6.942, 7.762, 6.068], [4.895, 9.968, 8.23], [9.046, 4.589, 8.212], [0.975, 1.042, 3.971], [10.406, 0.254, 6.916], [9.15, 8.112, 1.042], [6.27, 9.244, 2.245], [3.741, 5.338, 8.509], [9.454, 9.026, 4.296], [7.687, 9.96, 9.165], [6.993, 6.812, 9.32], [6.832, 2.45, 2.419], [4.446, 5.726, 1.883], [6.702, 0.203, 5.452]], "O": [[2.26, 2.541, 2.755], [3.636, 8.911, 9.55], [5.958, 7.113, 2.221], [5.815, 2.65, 9.515], [2.157, 6.027, 9.659], [1.678, 9.435, 0.048], [0.215, 2.053, 7.525], [2.752, 0.692, 5.067], [10.632, 7.552, 9.196], [9.512, 9.85, 8.155], [10.451, 7.872, 5.757], [5.401, 1.857, 5.848], [0.073, 1.468, 10.612], [7.721, 8.349, 10.531], [8.258, 0.945, 9.833], [5.193, 4.413, 7.069], [10.585, 4.444, 9.593], [1.129, 10.625, 8.063], [7.695, 1.829, 4.281], [8.211, 6.492, 7.477], [2.608, 3.429, 8.318], [7.874, 4.928, 9.981], [5.198, 5.94, 9.843], [6.649, 0.239, 7.668], [6.377, 4.369, 1.616], [7.958, 9.59, 5.692], [3.791, 4.218, 0.537], [4.304, 9.528, 1.679], [6.442, 8.474, 8.063], [9.013, 6.141, 1.552], [0.134, 2.866, 4.593], [9.929, 9.98, 0.215], [5.472, 4.147, 4.209], [7.334, 0.703, 1.305], [2.577, 6.745, 1.286], [3.189, 5.546, 3.576], [4.01, 9.585, 6.427], [8.162, 3.072, 7.145], [2.927, 3.56, 5.508], [5.626, 10.124, 4.042], [8.457, 4.447, 4.331], [5.516, 10.588, 10.236], [10.557, 10.813, 4.944], [10.586, 0.894, 2.216], [2.501, 8.423, 4.413], [8.911, 2.881, 1.569], [0.59, 4.12, 1.269], [3.532, 0.758, 8.258], [10.834, 8.316, 2.587], [2.841, 1.197, 10.972], [2.88, 6.126, 6.749], [8.158, 7.092, 4.44], [2.095, 10.847, 2.626], [10.754, 5.113, 6.93], [0.409, 5.648, 3.887], [5.169, 6.962, 5.455], [4.904, 1.678, 2.491], [8.277, 9.274, 2.522]], "Sn": [[4.146, 5.229, 5.357], [9.28, 1.006, 0.607], [3.611, 10.329, 0.012]], "Zn": [[1.976, 4.985, 0.304], [9.72, 7.917, 7.497], [1.315, 4.137, 3.267], [7.365, 1.928, 8.402], [2.678, 7.644, 10.589], [0.529, 5.924, 8.687], [0.981, 2.172, 1.186], [9.416, 2.779, 3.722], [3.382, 7.856, 6.049], [2.574, 10.825, 6.773], [6.018, 4.295, 10.632], [6.303, 1.227, 10.741], [3.673, 2.463, 1.243]]}}, "run_times": ["r²SCAN response to a field in our DFT code, 4 runs (100 to 103 atoms): 30 to 47 s each on one H100."]}